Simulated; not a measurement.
{"material": "amorphous Si₇₇N₁₈C₅ at 2.630 g/cm³", "nominal_atomic_percent": {"C": 5.0, "N": 18.0, "Si": 77.0}, "how_its_cells_were_made": "Learned potentials (NEPs) cooled 6 melts of about 100 atoms (starting temperature 2700 to 3300 K) at 6 to 7.3 K/ps, at the stated density. Of several coolings of each, the amorphous one of lowest energy was annealed by the learned potential PET-MAD. The amorphous ones were 6 from NEP89. VASP, in r²SCAN+rVV10 without spin, then relaxed each glass's atoms at 0 K. Springs hindered gas molecules from forming while it was hot. The density is an input. So fast a quench leaves far more dangling bonds than a real film has, and the composition may really crystallise or unmix.", "cell": "Number 4 of 6. One cell's values scatter about the glass's.", "atoms_in_the_cell": {"C": 5, "N": 18, "Si": 77}, "structure": {"method": "A learned potential's quench, last relaxed in r²SCAN+rVV10 by our DFT code.", "cubic_cell_side_angstrom": 11.604, "positions_angstrom": {"C": [[10.59, 10.5, 0.94], [0.66, 0.29, 4.41], [7.6, 1.04, 7.29], [7.81, 11.59, 2.14], [8.16, 2.42, 6.85]], "N": [[3.16, 1.77, 5.2], [8.26, 2.67, 1.03], [10.2, 11.31, 6.7], [9.21, 4.51, 10.92], [8.29, 2.4, 9.64], [2.38, 5.25, 3.68], [0.88, 1.38, 7.13], [10.6, 1.86, 11.21], [1.09, 0.91, 0.53], [1.93, 4.07, 6.23], [1.21, 2.6, 3.31], [3.09, 0.41, 2.62], [8.01, 1.89, 3.91], [5.55, 0.28, 4.1], [10.52, 2.1, 5.12], [10.36, 1.47, 2.33], [4.4, 9.52, 2.64], [8.21, 10.82, 4.95]], "Si": [[7.1, 7.88, 5.23], [8.87, 7.6, 8.34], [2.18, 1.22, 3.87], [5.77, 3.85, 10.48], [9.49, 8.11, 5.99], [7.42, 4.15, 1.57], [8.84, 3.42, 8.29], [7.78, 10.72, 10.42], [11.39, 4.22, 8.8], [5.05, 6.39, 2.46], [10.98, 9.77, 7.09], [0.72, 1.86, 10.69], [7.56, 5.17, 11.12], [11.31, 0.83, 5.99], [1.39, 9.21, 5.92], [1.78, 4.03, 2.54], [0.42, 5.55, 1.12], [8.88, 4.91, 4.87], [7.13, 7.29, 2.94], [11.0, 0.74, 0.9], [7.44, 9.47, 8.37], [4.06, 8.17, 3.69], [10.23, 7.02, 1.74], [1.17, 0.54, 8.69], [9.14, 2.79, 11.12], [0.64, 9.66, 1.67], [5.18, 1.91, 0.13], [8.64, 1.61, 2.32], [2.24, 11.38, 1.17], [5.35, 3.98, 5.07], [3.68, 3.38, 1.3], [4.91, 8.58, 5.79], [1.7, 7.52, 1.0], [10.04, 9.99, 10.82], [3.74, 4.93, 11.12], [4.87, 0.82, 9.62], [3.15, 4.9, 5.24], [7.77, 5.57, 8.04], [1.74, 7.33, 7.44], [3.91, 10.73, 11.21], [5.4, 4.09, 2.72], [8.42, 11.13, 6.67], [8.9, 2.67, 5.2], [6.2, 2.22, 6.66], [0.29, 10.12, 4.0], [11.36, 1.73, 3.67], [0.78, 5.22, 6.98], [2.26, 2.38, 6.62], [4.59, 0.77, 5.53], [1.32, 8.08, 9.67], [6.36, 11.55, 0.95], [9.9, 7.64, 10.44], [3.52, 10.4, 6.24], [5.26, 3.6, 8.28], [6.89, 5.64, 5.81], [7.36, 1.01, 9.15], [3.96, 7.12, 0.46], [3.48, 9.01, 9.72], [8.99, 10.12, 1.95], [7.37, 8.67, 1.12], [3.36, 2.44, 8.64], [7.29, 0.27, 3.92], [8.7, 5.62, 2.73], [5.4, 5.95, 8.12], [9.5, 9.78, 4.22], [3.25, 10.97, 8.48], [2.1, 6.98, 3.34], [5.08, 9.23, 1.03], [11.43, 6.98, 3.68], [5.64, 8.03, 9.27], [3.82, 6.72, 6.59], [7.45, 7.43, 10.76], [4.66, 11.24, 2.75], [1.92, 3.71, 9.99], [10.67, 6.08, 5.63], [10.68, 5.44, 10.7], [0.11, 10.09, 9.23]]}}, "density": {"method": "It's an input.", "g_per_cm3": 2.63}, "pressure": {"method": "The static pressure at that density, in r²SCAN+rVV10 by our DFT code.", "known_error": "It was within 1.5 GPa of VASP's in 19 films. It depends on the quench, and isn't a prediction of a deposited film's stress.", "gpa": 0.4}, "thermal_conductivity": {"method": "Calculated by the harmonic theory of Allen and Feldman, in r²SCAN+rVV10 without spin, by our plane-wave PAW DFT code. That relaxed the cell's atoms again at its volume, to 0.003 eV/Å, and found its force constants by perturbation theory, at 500 eV and the k-point (¼, ¼, ¼). They were interpolated to 4×4×4 wavevectors. The long-ranged forces of the Born charges are left out in this cell, where the filled and empty levels at that k-point, which may be a defect's, lie within 0.5 eV, and the levels there are smeared by 0.05 eV. A mode's diffusivity sums its couplings to the others by the heat flux, and we gave that sum's delta function a Gaussian's standard deviation of 1.2 meV, which is four spacings of the lower half of the modes. The modes have Bose–Einstein statistics, and the structure is frozen at every temperature. Anharmonicity, the long free paths of sound waves, any electrons' heat and a film's interfaces are left out.", "known_error": "It failed its check, and can read far too low. For 17 films of silicon nitride, silicon and carbon at room temperature, it gave a median 0.7 of the measured value, and 0.4 to 1.0 for eight in ten. It told them apart no better than one constant does. Hydrogenated silicon came out at a third of the measured value, and a bulk diamond-like carbon at under a tenth. Three carbon films read 0.8 to 1.5 at room temperature, and 0.4 to 0.9 at 100 K.", "cautions": ["Some of these results are doubtful; see the notes after them."], "at_300_k_w_per_m_k": 0.781, "along_x_y_and_z_at_300_k_w_per_m_k": [0.861, 0.71, 0.773], "by_temperature_w_per_m_k": {"100 K": 0.42, "150 K": 0.582, "200 K": 0.681, "250 K": 0.742, "300 K": 0.781, "400 K": 0.827, "500 K": 0.85, "600 K": 0.864}, "notes_on_the_results": {"cautions": ["In this cell, halving or doubling the Gaussian changes the value at 100 K by 13%."]}}, "run_times": ["r²SCAN+rVV10 relaxation, perturbation theory and Allen–Feldman sums in our DFT code (100 atoms): 549 s on 16 vCPUs (AMD EPYC)."]}